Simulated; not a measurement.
{"formula": "BaNbO3", "space_group": "Pm-3m", "property": "vacancy", "of": {"defect": "O vacancy", "charge": 0}, "method": {"name": "r²SCAN supercell, relaxed in a fixed cell", "program": "dft", "known_error": "In 25 pure metals the vacancy's energy was 0.3 eV from the measured one on average and up to 1.1 eV off, and O's in twelve oxides 0.8 eV and up to 1.9; no alloy or metallic compound was checked, and of magnetic compounds only two oxides, whose O vacancies were 0.3 and 0.9 eV too high."}, "notes": ["It is in a supercell of 60 atoms that repeats every 10.0 Å.", "In the compound the chemical potential of O is at most its element's, and wherever it is lower, the vacancy costs less by as much."], "values": {"formation_energy_with_its_atom_put_in_its_element_eV": 6.78, "the_same_with_no_atom_moved_eV": 6.82, "element_as": "O₂ molecules", "change_of_net_moment_muB": 0.0}, "structure": {"cell": {"a": 4.1}, "sites": [["Ba", "1a", 0, 0, 0], ["Nb", "1b", 0.5, 0.5, 0.5], ["O", "3c", 0, 0.5, 0.5]], "relaxed_in": "r²SCAN", "starting_structure": "a calculated one from the Materials Project"}, "ground_state": {"method": "r²SCAN", "program": "dft", "energy_above_hull_meV_per_atom": 0, "magnetic_order": "none"}, "notes_on_the_results": {"notes": ["Relaxing moves the nearest atoms: 2 Nb by 0.01 Å outwards on average.", "A learned potential (PET-OMat) gave DFT its first guess, and found no other low minimum by pushing the atoms around this vacancy."]}, "run_times": {"this_property": ["The learned potential PET-OMat, relaxations of a supercell with a vacancy (59 atoms, 1 defect position): 24 s on 16 vCPUs (AMD EPYC).", "r²SCAN relaxation in a fixed cell, 2 runs (3×3×3 k-mesh): 81 s (60 atoms, 4 steps) and 2.5 min (59 atoms, 6 steps) on 16 vCPUs (AMD EPYC).", "r²SCAN single point, 4 runs (59 atoms): from 54 s (3×3×3 k-mesh) to 7.7 min (192 k-points) on 16 vCPUs (AMD EPYC), summing to 16 min.", "r²SCAN single point, 2 runs (5 atoms): 4 s (324 k-points) and 19 s (2,304 k-points) on 4 vCPUs (AMD EPYC).", "Together these used 5.4 vCPU-hours.", "Its runs, timed or not, include those on the perfect crystal, but not any shared ones behind its element's energy."]}}